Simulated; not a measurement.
{"formula": "HoAl3(BO3)4", "space_group": "R32", "property": "second-order optical susceptibility", "method": {"name": "r²SCAN perturbation theory to third order, for the electrons at low frequency with the ions held", "program": "Our DFT code, with our own scripts for the figures over directions", "known_error": "In our tests on 17 crystals with gaps over 1.5 eV in r²SCAN, a main entry was typically 15% from the one measured with infrared light and at worst 3 times it, in NaNO₂, and small entries were far rougher."}, "notes": ["The response has local fields but no excitons, and keeps r²SCAN's own gap, which is about 6.4 eV on its k-mesh, though a mesh can miss the band edges.", "d is half of χ⁽²⁾, in Voigt's notation with x along a and z along c. Symmetry, and Kleinman's at low frequency, gives the entries that aren't listed, and all change sign in the inverted crystal.", "A powder's d is Kurtz and Perry's root mean square over orientations, which ignores phase matching. The largest d is a size, without its sign.", "The tests that give the known error had no compound of Ho.", "The remaining notes are on the crystal's structure and ground state.", "Ho is calculated as trivalent, with its 4f electrons held in the core, so their moment and levels are left out. Its PAW file is pslibrary's, regenerated with an added f projector that was set by agreement with VASP.", "The gap in r²SCAN is usually too narrow, but the 4f levels that are left out, above all Pr's and Tb's, can really lie inside a wide gap, and make the real one narrower still."], "structure": {"cell": {"a": 9.276, "c": 7.208}, "sites": [["Ho", "3a", 0, 0, 0], ["Al", "9d", 0.5556, 0, 0], ["B", "3b", 0, 0, 0.5], ["B", "9e", 0.4433, 0, 0.5], ["O", "9e", 0.5916, 0, 0.5], ["O", "9e", 0.8512, 0, 0.5], ["O", "18f", 0.033, 0.2164, 0.1872]], "relaxed_in": "r²SCAN", "starting_structure": "a measured one from the Crystallography Open Database"}, "values": {"powder_d_pm_per_V": 1.22, "largest_d_with_pump_and_harmonic_polarised_alike_pm_per_V": 1.77, "light_polarised_for_that_d": "along a", "d_pm_per_V": {"d11": 1.77}, "refractive_indices_for_light_polarised": {"across c": 1.778, "along c": 1.705}, "miller_ratio_pm_per_V": 0.136}, "ground_state": {"method": "r²SCAN", "program": "our DFT code", "energy_above_hull_meV_per_atom": 0, "magnetic_order_without_4f_moments": "none"}, "notes_on_the_results": {"notes": ["Miller's ratio is the powder's d over the cube of the mean linear susceptibility. The run bounds its own numerical error at 0.03 pm/V in an entry of d."]}, "run_times": {"this_property": ["Our DFT code, r²SCAN DFPT Raman tensors and χ⁽²⁾ with their ground state (20 atoms, 3×3×3 k-mesh, 4×4×4 k-mesh for the field's response in a reduced basis): 10 min on 16 vCPUs (Intel Xeon)."]}}